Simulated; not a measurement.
{"material": "amorphous SiO₂/largely crystalline HfO₂ with an oxide layer of Ti, at 10.9×10¹⁴ cations/cm²", "family": "thinner and thicker dipole layers between amorphous silica and largely crystalline hafnia", "design": {"dopant": "Ti", "codopant": null, "share": 50, "cations": 12}, "added_cations_1e14_per_cm2": {"Ti": 10.88}, "method": "Learned potentials made this structure. NEP89 quenched the two films, and PET-MAD relaxed them, and then, with every mass set to 25 u, melted the middle of the stack at 5000 K, held it at 3200 K for 4.5 ps, cooled it to 1400 K in 9 ps and then to 100 K, and relaxed it. r²SCAN at 500 eV (PAW, Γ point, dipole correction) then relaxed it for up to 12 steps, towards 0.12 eV/Å. Atoms tagged 0 stayed where the potentials put them, and those tagged 2 moved as one body. The undoped stacks' and crystalline oxides' values were calculated beforehand in the DFT code, with the same PAW files. A threshold shift is the vacuum step of a blank, which is the same stack with a layer of HfO₂, less this stack's. The blank's layer has as many cations as this one. What HSE06 adds to the blank is taken from a blank with eight. No cell was tested for whether bonds still join the silica to the hafnia.", "check_against_measurements": "At this dose the method failed its check. With La, Al and Y, mean shifts from the blank were 0.37 V off, where predicting no shift gives 0.29, though the three came out in the measured order. From the stack with no layer, which wasn't the check's zero, they were 0.20 V off. The measured values were interpolated or scaled from other doses, and the other elements and quantities are unchecked at this one. Measured with Ti alone, in other stacks: about +0.25 V for 1 nm of its oxide (Maeng et al., Applied Physics Letters 96, 082905, 2010).", "limits": "There is no silicon channel, gate metal or fixed charge, and the layer was put at the interface by hand. The potentials have no explicit long-range electrostatics. PET-MAD's energies favour large dipoles more than r²SCAN's do, so it probably exaggerates differences between layers. The slab's free faces can set its gap. The melt's height is fixed by an assumed volume for each oxide, which the added thickness mostly repeats.", "note": "This is one small glass. Its step scatters from glass to glass by 0.6 to 1.2 V, depending on the layer, so only the mean of many is a prediction. A state's shares are as the DFT code divides it among the atoms, and another division would give other shares.", "zero_of_the_shifts": "The blank only adds HfO₂ to HfO₂, which should shift nothing, yet its vacuum step lies 0.41 ± 0.05 V from that of the stack with no layer, for an unknown cause. So the zero of these shifts is unsure by about that much, and those from the blank were mostly more negative than the measured ones. This layer's mean shift is negative from the blank and positive from the stack with no layer, so the calculation doesn't show which way it moves a threshold.", "threshold_shift_of_all_cells_V": {"mean": -0.198, "standard_error": 0.073, "cells": 126, "mean_from_the_stack_with_no_layer": 0.211}, "r2SCAN": {"vacuum_step_hafnia_less_silica_eV": -1.754, "slab_gap_eV": 3.271, "highest_filled_state_shares": {"O": 0.95, "Si": 0.0, "Hf": 0.04, "Ti": 0.0}, "lowest_empty_state_shares": {"O": 0.17, "Si": 0.0, "Hf": 0.01, "Ti": 0.81}, "threshold_shift_V": 0.205, "largest_force_left_eV_per_angstrom": 0.102, "dopants": {"Ti": {"effective_coordination_number": 4.35, "oxygen_bond_angstrom": 1.87, "share_of_its_oxygens_on_Si": 0.25, "share_of_its_oxygens_on_Hf": 0.31}}, "Si_O_Si_bridges": 44, "oxygens_on_one_Si": 8, "O_O_bonds": 0}, "structure_from_the_learned_potentials": {"cell_angstrom": [10.5, 10.5, 30.0], "elements": "O Si O Si O O O Si O O Si Si O O Si Si O Si O Si O O O O O O Si O O Si Si O Si O O O O O O O O O Si O Si Si Si Si O O O O O O O O Si Si O O O O Si Si O O Si O O O O Si O O Hf O Hf O O O O O O O Hf Hf O Hf O O O O O O O O O O O Hf O Hf O O O Hf Hf O Hf O Hf O O O O Hf O O O O O Hf Hf Hf O Hf O Hf O O O O O Hf Hf O Hf Hf Hf O Hf O Hf O Ti O O O Ti O Ti O Ti O O O O O O O Ti Ti O O O O O Ti Ti O Ti Ti O Ti Ti O O O O O", "tags": "100110101110011100010110001110011100100000011001011110001000101100111110121121111111111222122111222222212111222122212121222111112221211222211122111111111111111111111111111111111111", "positions_angstrom": [[7.443, 10.291, 10.454], [8.084, 5.656, 6.545], [2.458, 1.23, 7.742], [1.601, 0.888, 11.897], [1.68, 7.115, 10.671], [4.621, 7.228, 5.45], [2.512, 3.2, 9.753], [8.967, 0.831, 7.13], [4.554, 2.244, 14.756], [4.062, 6.294, 9.937], [3.093, 3.466, 11.239], [7.81, 8.662, 6.747], [7.625, 8.585, 8.38], [8.508, 7.217, 10.33], [10.22, 4.605, 14.481], [6.644, 9.242, 9.498], [8.011, 5.58, 8.174], [2.859, 3.557, 5.712], [8.404, 7.239, 6.218], [7.341, 7.42, 11.423], [5.014, 1.647, 7.188], [8.474, 0.662, 12.752], [0.517, 0.951, 13.088], [6.356, 9.006, 6.115], [0.539, 3.223, 7.91], [4.599, 8.04, 7.914], [5.976, 2.51, 11.274], [8.998, 4.77, 10.545], [2.698, 4.959, 11.763], [5.016, 5.669, 5.864], [3.93, 6.607, 8.34], [6.122, 8.078, 10.526], [1.222, 7.39, 9.151], [3.41, 4.495, 16.194], [9.648, 1.973, 6.181], [4.716, 5.544, 7.442], [1.082, 0.906, 10.336], [10.43, 6.488, 8.898], [6.643, 5.344, 5.78], [5.637, 10.237, 8.703], [2.336, 6.854, 8.098], [2.965, 3.714, 7.324], [6.07, 1.26, 8.335], [7.141, 5.968, 12.112], [3.048, 6.458, 11.221], [10.417, 3.417, 6.391], [4.815, 8.59, 6.384], [8.449, 9.961, 11.689], [9.85, 0.458, 8.424], [9.846, 9.691, 10.907], [6.655, 10.1, 19.269], [2.532, 2.217, 12.116], [9.156, 4.66, 13.243], [3.967, 4.629, 5.117], [7.546, 1.38, 7.688], [0.984, 8.976, 8.989], [2.946, 8.885, 13.055], [3.644, 0.997, 6.599], [3.87, 9.921, 6.169], [9.304, 4.615, 6.16], [4.695, 3.484, 11.344], [1.226, 3.705, 5.409], [8.994, 5.974, 9.433], [8.156, 4.666, 11.953], [8.76, 9.914, 6.342], [3.258, 1.998, 5.353], [0.177, 10.245, 9.621], [1.381, 3.138, 17.345], [6.072, 2.14, 9.694], [9.719, 4.834, 16.048], [7.891, 8.592, 12.409], [2.073, 2.758, 8.276], [5.1, 6.226, 17.531], [3.178, 9.056, 23.061], [10.17, 1.0, 20.753], [10.119, 10.053, 19.222], [1.425, 7.942, 23.346], [8.463, 2.391, 21.22], [1.387, 7.657, 21.158], [6.655, 7.696, 15.678], [10.192, 2.388, 19.281], [0.898, 5.71, 14.32], [5.005, 9.197, 17.391], [10.215, 7.514, 19.084], [3.167, 1.036, 20.742], [3.169, 6.25, 20.709], [4.897, 2.404, 21.196], [10.176, 0.029, 24.449], [8.425, 4.127, 24.875], [4.924, 4.126, 24.883], [8.473, 5.12, 20.945], [8.427, 1.321, 24.824], [1.428, 9.381, 24.873], [4.861, 7.627, 21.192], [3.146, 0.777, 16.437], [1.422, 5.112, 20.833], [10.175, 9.057, 23.06], [8.424, 9.379, 24.875], [4.925, 6.569, 24.826], [3.177, 5.276, 24.451], [10.173, 1.279, 22.864], [3.178, 0.026, 24.452], [1.423, 6.571, 24.818], [8.303, 9.366, 17.342], [1.422, 1.322, 24.822], [1.365, 8.923, 19.468], [10.182, 6.249, 20.734], [1.3, 9.316, 17.339], [6.676, 0.027, 24.451], [3.178, 3.807, 23.06], [8.424, 2.691, 23.349], [1.46, 10.374, 20.909], [6.672, 3.808, 23.062], [3.177, 1.28, 22.869], [4.926, 9.378, 24.878], [1.46, 3.58, 19.401], [6.67, 6.53, 22.869], [4.885, 5.102, 20.892], [6.673, 9.058, 23.059], [5.251, 2.823, 17.3], [10.175, 6.529, 22.865], [8.424, 7.942, 23.349], [6.674, 5.276, 24.453], [8.389, 3.592, 19.529], [1.454, 2.402, 21.168], [8.356, 8.958, 19.536], [4.841, 10.356, 20.961], [4.962, 8.886, 19.532], [1.428, 4.129, 24.875], [3.177, 6.53, 22.868], [4.929, 1.32, 24.828], [10.148, 4.902, 18.959], [8.427, 6.568, 24.819], [5.0, 3.581, 19.466], [6.672, 6.205, 20.724], [10.177, 3.805, 23.06], [4.926, 7.94, 23.35], [1.427, 2.691, 23.348], [10.177, 5.277, 24.448], [8.42, 10.371, 21.027], [6.655, 0.964, 20.806], [3.16, 10.069, 19.0], [4.925, 2.69, 23.352], [6.674, 1.282, 22.868], [9.546, 1.095, 14.181], [0.069, 3.003, 14.734], [4.101, 9.742, 13.852], [3.209, 2.389, 19.241], [3.128, 9.654, 17.054], [8.017, 2.161, 14.992], [3.723, 2.686, 16.328], [8.406, 3.076, 17.465], [6.604, 9.287, 16.441], [8.218, 6.423, 17.608], [6.336, 0.079, 15.229], [6.694, 2.34, 19.397], [9.509, 9.864, 14.846], [3.188, 4.901, 18.972], [6.696, 4.792, 19.181], [1.374, 6.076, 17.113], [7.041, 2.943, 16.227], [1.369, 7.187, 15.374], [3.077, 7.627, 16.215], [6.788, 4.633, 15.71], [3.132, 7.567, 19.149], [6.648, 7.651, 19.344], [10.201, 1.056, 16.436], [3.299, 5.982, 17.269], [9.984, 9.67, 16.553], [7.264, 3.324, 11.837], [6.683, 6.159, 16.698], [5.167, 0.71, 13.945], [2.408, 9.976, 11.979], [10.021, 6.198, 17.449], [10.258, 2.851, 16.67], [5.692, 1.252, 12.289], [10.235, 7.692, 16.124], [8.501, 7.653, 21.164], [1.771, 8.437, 14.078], [3.555, 7.527, 12.347]]}, "structure_after_r2SCAN": {"cell_angstrom": [10.5, 10.5, 30.0], "elements": "O Si O Si O O O Si O O Si Si O O Si Si O Si O Si O O O O O O Si O O Si Si O Si O O O O O O O O O Si O Si Si Si Si O O O O O O O O Si Si O O O O Si Si O O Si O O O O Si O O Hf O Hf O O O O O O O Hf Hf O Hf O O O O O O O O O O O Hf O Hf O O O Hf Hf O Hf O Hf O O O O Hf O O O O O Hf Hf Hf O Hf O Hf O O O O O Hf Hf O Hf Hf Hf O Hf O Hf O Ti O O O Ti O Ti O Ti O O O O O O O Ti Ti O O O O O Ti Ti O Ti Ti O Ti Ti O O O O O", "tags": "100110101110011100010110001110011100100000011001011110001000101100111110121121111111111222122111222222212111222122212121222111112221211222211122111111111111111111111111111111111111", "positions_angstrom": [[7.454, 10.27, 10.412], [8.084, 5.656, 6.545], [2.458, 1.23, 7.742], [1.714, 0.802, 11.829], [1.703, 7.111, 10.665], [4.621, 7.228, 5.45], [2.516, 3.179, 9.753], [8.967, 0.831, 7.13], [4.569, 2.15, 14.518], [4.076, 6.255, 9.923], [3.093, 3.438, 11.238], [7.81, 8.662, 6.747], [7.625, 8.585, 8.38], [8.503, 7.19, 10.323], [10.304, 4.46, 14.246], [6.631, 9.229, 9.482], [8.011, 5.58, 8.174], [2.859, 3.557, 5.712], [8.404, 7.239, 6.218], [7.322, 7.39, 11.394], [5.014, 1.647, 7.188], [8.531, 0.66, 12.616], [0.647, 0.703, 13.022], [6.356, 9.006, 6.115], [0.539, 3.223, 7.91], [4.599, 8.04, 7.914], [5.966, 2.476, 11.242], [8.971, 4.723, 10.474], [2.694, 4.929, 11.744], [5.016, 5.669, 5.864], [3.93, 6.607, 8.34], [6.107, 8.057, 10.501], [1.222, 7.392, 9.149], [3.372, 4.357, 15.855], [9.648, 1.973, 6.181], [4.716, 5.544, 7.442], [1.117, 0.854, 10.314], [10.43, 6.488, 8.898], [6.643, 5.344, 5.78], [5.637, 10.237, 8.703], [2.336, 6.854, 8.098], [2.965, 3.714, 7.324], [6.07, 1.26, 8.335], [7.123, 5.928, 12.065], [3.06, 6.417, 11.196], [10.417, 3.417, 6.391], [4.815, 8.59, 6.384], [8.46, 9.91, 11.625], [9.85, 0.458, 8.424], [9.854, 9.62, 10.864], [6.653, 9.838, 18.881], [2.534, 2.183, 12.106], [9.182, 4.6, 13.099], [3.967, 4.629, 5.117], [7.546, 1.38, 7.688], [0.984, 8.976, 8.989], [3.005, 8.822, 12.988], [3.644, 0.997, 6.599], [3.87, 9.921, 6.169], [9.304, 4.615, 6.16], [4.689, 3.441, 11.366], [1.226, 3.705, 5.409], [8.998, 5.963, 9.415], [8.127, 4.625, 11.87], [8.76, 9.914, 6.342], [3.258, 1.998, 5.353], [0.172, 10.23, 9.602], [1.394, 2.956, 17.015], [6.059, 2.162, 9.664], [9.763, 4.631, 15.794], [7.864, 8.573, 12.372], [2.073, 2.758, 8.276], [5.14, 6.026, 17.158], [3.176, 8.727, 22.686], [10.177, 0.719, 20.364], [10.139, 9.799, 18.825], [1.424, 7.613, 22.971], [8.464, 2.081, 20.851], [1.394, 7.37, 20.766], [6.644, 7.62, 15.273], [10.195, 2.141, 18.913], [0.961, 5.589, 14.096], [4.996, 9.011, 17.03], [10.176, 7.278, 18.742], [3.168, 0.746, 20.357], [3.172, 5.969, 20.342], [4.898, 2.095, 20.826], [10.175, -0.3, 24.074], [8.423, 3.797, 24.5], [4.922, 3.797, 24.508], [8.475, 4.836, 20.621], [8.426, 0.992, 24.449], [1.426, 9.051, 24.498], [4.849, 7.338, 20.814], [3.113, 0.664, 16.154], [1.419, 4.826, 20.491], [10.174, 8.727, 22.685], [8.423, 9.049, 24.5], [4.924, 6.24, 24.45], [3.176, 4.947, 24.076], [10.171, 0.95, 22.49], [3.176, -0.304, 24.077], [1.421, 6.241, 24.443], [8.3, 9.146, 17.022], [1.42, 0.993, 24.447], [1.378, 8.651, 19.083], [10.175, 5.968, 20.376], [1.336, 9.06, 16.925], [6.674, -0.302, 24.076], [3.177, 3.477, 22.685], [8.423, 2.362, 22.974], [1.465, 10.079, 20.53], [6.67, 3.478, 22.687], [3.176, 0.95, 22.494], [4.925, 9.048, 24.504], [1.472, 3.322, 19.07], [6.669, 6.201, 22.494], [4.878, 4.818, 20.561], [6.672, 8.729, 22.684], [5.222, 2.71, 17.003], [10.174, 6.2, 22.49], [8.423, 7.613, 22.974], [6.673, 4.946, 24.078], [8.378, 3.333, 19.204], [1.451, 2.097, 20.798], [8.359, 8.683, 19.176], [4.837, 10.059, 20.58], [4.962, 8.611, 19.154], [1.427, 3.799, 24.5], [3.176, 6.2, 22.493], [4.928, 0.991, 24.452], [10.127, 4.668, 18.621], [8.426, 6.238, 24.444], [5.005, 3.321, 19.125], [6.668, 5.929, 20.367], [10.175, 3.475, 22.685], [4.924, 7.61, 22.975], [1.426, 2.362, 22.973], [10.175, 4.947, 24.073], [8.428, 10.08, 20.645], [6.653, 0.679, 20.422], [3.149, 9.812, 18.616], [4.923, 2.36, 22.977], [6.673, 0.952, 22.492], [9.65, 0.976, 14.018], [0.177, 2.865, 14.46], [4.131, 9.589, 13.914], [3.206, 2.128, 18.88], [3.149, 9.502, 16.645], [8.151, 2.11, 14.734], [3.675, 2.576, 16.064], [8.395, 2.912, 17.153], [6.618, 9.163, 16.139], [8.166, 6.21, 17.218], [6.416, 0.127, 15.09], [6.696, 2.068, 19.03], [9.473, 9.669, 14.559], [3.202, 4.648, 18.634], [6.696, 4.53, 18.867], [1.373, 5.964, 16.858], [7.042, 2.788, 15.894], [1.368, 7.075, 15.135], [3.129, 7.402, 15.866], [6.786, 4.461, 15.32], [3.151, 7.294, 18.764], [6.652, 7.395, 19.001], [10.213, 0.878, 16.098], [3.308, 5.827, 16.956], [9.975, 9.466, 16.222], [7.246, 3.281, 11.813], [6.668, 6.032, 16.237], [5.179, 0.604, 13.807], [2.636, 9.957, 11.881], [9.989, 6.023, 17.144], [10.241, 2.69, 16.393], [5.708, 1.145, 12.166], [10.17, 7.482, 15.834], [8.501, 7.361, 20.801], [1.736, 8.426, 13.915], [3.618, 7.454, 12.326]]}, "run_times": ["melt and quench of 2 cells with the learned potential PET-MAD, 64 runs (180 atoms): 2,387 to 5,662 s each on 4 vCPUs (AMD EPYC, Intel Xeon).", "r²SCAN relaxation, 128 runs (180 atoms): 97 to 650 s each on 16 vCPUs (AMD EPYC, Intel Xeon).", "HSE06 single point, 4 runs (180 atoms): 464 to 600 s each on 16 vCPUs (AMD EPYC)."]}